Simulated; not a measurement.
{"formula": "La2Ga3Si", "space_group": "P-6m2", "property": "orbital make-up of the electronic states", "method": {"name": "r²SCAN, with Löwdin's projections of the states", "program": "our DFT code", "known_error": "In our tests on 61 crystals, our DFT code and VASP agreed within 0.05 eV on a centre and 1 point on a share nine times in ten, but another choice of orbitals often changes a share by 10 to 60% of itself, and typically moves a centre by 0.1 eV, or by 0.3 for an early metal's d and 0.7 for a metal's p."}, "notes": ["Our DFT code projects the states on free atoms' orbitals, made orthogonal by Löwdin's method, and our own script averages over energy, so counts and shares are approximate.", "A shell's centre is the mean energy of the middle 80% of its filled states, over all its element's atoms, and its marks are the means around their 10% and 90% points. Its count includes its share of the bonds, so a formally empty shell has one too.", "Energies are from the Fermi level, and states are counted down to −12 eV, or −17 for La 5d, Ga 4s, Ga 4p and Si 3p. A shell may have gaps between its marks, so its centre is a mean and needn't be a level. Weight in a distant band can pull a mark far out, and the centre too.", "Densities of states are of both spins, and are converged to about 5%, except beside narrow peaks and in dips. Those at the Fermi level are averaged over about 0.1 eV, so beside a steep edge they take in its tail.", "The rest of the states lies in shells that aren't named, such as most elements' outer s, or in no orbital, as between the atoms. Most metals' empty p shells aren't projected on, so their neighbours' counts and shares take in part of that weight.", "The d shell of La is wide enough to take in part of the neighbours' states, so its weight in the filled states and at the Fermi level can be too high.", "The f shell of La is empty in the free atom, so its count is mixed in from other states, and its weight in the filled states and at the Fermi level depends much on the projection."], "structure": {"cell": {"a": 4.238, "c": 8.939}, "sites": [["La", "2g", 0, 0, 0.2516], ["Ga", "1c", "1/3", "2/3", 0], ["Ga", "1d", "1/3", "2/3", 0.5], ["Ga", "1e", "2/3", "1/3", 0], ["Si", "1f", "2/3", "1/3", 0.5]], "relaxed_in": "r²SCAN", "starting_structure": "a calculated one, made by putting other elements into a structure from the Materials Project or the Crystallography Open Database and relaxing it with the learned potential PET-OMat"}, "values": {"filled_shells": {"La 5d": {"electrons_per_atom": 2.1, "centre_eV": -1.86, "lower_mark_eV": -7.0, "upper_mark_eV": -0.3}, "La 4f": {"electrons_per_atom": 0.1, "centre_eV": -1.63, "lower_mark_eV": -5.2, "upper_mark_eV": -0.2}, "Ga 4s": {"electrons_per_atom": 1.0, "centre_eV": -6.92, "lower_mark_eV": -9.2, "upper_mark_eV": -3.5}, "Ga 4p": {"electrons_per_atom": 2.2, "centre_eV": -2.6, "lower_mark_eV": -7.3, "upper_mark_eV": -0.6}, "Si 3p": {"electrons_per_atom": 2.8, "centre_eV": -3.07, "lower_mark_eV": -6.9, "upper_mark_eV": -1.3}}, "states_at_the_fermi_level_per_eV_per_atom": 0.37, "mean_states_per_eV_per_atom_in_ranges_from_the_fermi_level": {"−1.5 to 0 eV": 0.61, "−0.3 to 0 eV": 0.47, "0 to 0.3 eV": 0.34, "0 to 1.5 eV": 0.44}, "shares_at_the_fermi_level_percent": {"La 5d": 61, "Ga 4p": 19, "Si 3p": 7, "La 4f": 6, "Ga 4s": 2, "the rest": 5}, "states_at_the_fermi_level_per_eV_per_atom_of_its_element": {"La 5d": 0.69, "La 4f": 0.063, "Ga 4s": 0.014, "Ga 4p": 0.14, "Si 3p": 0.16}}, "ground_state": {"method": "r²SCAN", "program": "our DFT code", "energy_above_hull_meV_per_atom": 13, "magnetic_order": "none"}, "notes_on_the_results": {"notes": ["Within 1.5 eV of the Fermi level the density of states, per eV and atom and averaged over about 0.1 eV, is highest (1.01) at −0.65 eV. It stays above half of that from −0.88 to −0.23 eV. Within 1.5 eV of the Fermi level it is lowest (0.14) at +0.65 eV.", "The remaining notes are on the crystal's structure and ground state.", "The crystal lies 13 meV per atom above another structure of this formula, one from Alexandria in space group Pmm2."]}, "run_times": {"this_property": ["Our DFT code, r²SCAN single point with density of states (6 atoms, 400 k-points, 2,592-point k-mesh for the density of states): 94 s on 4 vCPUs (Intel Xeon)."]}}